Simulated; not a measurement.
{"formula": "LaNiPtSn2", "space_group": "P2_1/m", "property": "optical response and colour of a metal", "method": {"name": "r²SCAN", "program": "dft", "known_error": "In our tests on 21 metals, its reflectance near 633 nm missed the measured one by 4 percentage points in the median, but by 19 to 28 in copper, TiN and AuAl₂, and in an earlier test by 38 in VN."}, "notes": ["The spectrum is that of independent particles, without local fields or spin–orbit coupling. The free electrons' damping isn't calculated, but taken as 0.1 eV. The transitions between bands are smeared by 0.1 eV, and their lifetimes, which would smooth peaks and dips, are left out.", "A reflectance is a flat surface's at normal incidence, and the colour is that of its mirror reflection in daylight. They and ε are means over polarisations. The film is free-standing and has that mean ε, and the sunlight is AM1.5G. The sphere is far smaller than the wavelength, and a value for a range is a mean over photon energy.", "r²SCAN misplaces the f levels of La, so the transitions from or to them are unreliable.", "The lowest plasmon is taken as the first energy at which ε₁ rises through zero with an ε₂ under 2, or under 5 if that zero is sharp. The strongest peak of energy loss can lie far higher. Over 8 eV ε₁ often grazes zero, so the plasmon can be many eV wide, and another zero could have counted. Its energy hasn't been tested against measurement."], "structure": {"cell": {"a": 4.581, "b": 4.5, "c": 10.478, "beta": 92.71}, "sites": [["La", "2e", 0.2242, 0.25, 0.2368], ["Ni", "2e", 0.825, 0.25, 0.0023], ["Pt", "2e", 0.2649, 0.25, 0.638], ["Sn", "2e", 0.3032, 0.25, 0.8936], ["Sn", "2e", 0.751, 0.25, 0.5013]], "relaxed_in": "r²SCAN", "starting_structure": "a calculated one from the Open Quantum Materials Database"}, "values": {"unscreened_plasma_energy_of_free_electrons_eV": 4.07, "least_unscreened_plasma_energy_over_polarisations_eV": 2.96, "polarisation_of_plasmon_and_onset": "in the direction in which the crystal conducts best", "lowest_plasmon_eV": 12.98, "interband_onset_eV": null, "reflectance_percent": {"450 nm": 39, "550 nm": 48, "633 nm": 51, "650 nm": 51}, "permittivity_at_633_nm": {"ε1": -2.0, "ε2": 14}, "interband_ε2": {"0.5 eV": 62, "0.75 eV": 44, "1 eV": 32, "1.25 eV": 24, "1.5 eV": 19, "2 eV": 13, "3 eV": 11, "5 eV": 8.1}, "plasmonic_quality_−ε1/ε2_at_633_nm": 0.14, "colour_CIELAB": {"L*": 75, "a*": 0, "b*": 9, "C*": 9}, "sunlight_absorbed_by_an_opaque_piece_percent": 44, "daylight_through_a_10_nm_film_percent": 35, "width_of_hyperbolic_range_eV": 0.0, "absorption_of_a_small_sphere_in_water_um2_per_um3": {"400 to 700 nm": 20, "700 to 1350 nm": 6.9}, "mean_interband_ε2_from_800_to_2500_nm": 34}, "ground_state": {"method": "r²SCAN", "program": "dft", "energy_above_hull_meV_per_atom": 3, "magnetic_order": "none"}, "notes_on_the_results": {"notes": ["The free electrons' plasma energy is 4.07 eV (4.5 along b, 4.5 along a and 3.0 perpendicular to the ab plane). The plasmon is given for light polarised in the direction in which the crystal conducts best. That polarisation's ε₁ first rises through zero at 2.59 eV, but with an ε₂ of 9.1 that is too damped to count as a plasmon. The lowest zero that is sharp, or has little loss, is the plasmon at 12.98 eV.", "For light polarised in the direction in which the crystal conducts best, the ε₂ of the transitions between bands is already over 1 at 0.3 eV, the lowest energy that is looked at, so no onset is given. A clear window, in which it stays under 1 just above the plasmon, is looked for only where the plasmon lies under 5 eV.", "At 633 nm, by axis, ε is −6.1 + 14i at 21° from a, −2.1 + 15i along b and 2.2 + 12i at 18° from c. Depending on the polarisation, the reflectance runs from 42 to 58%, a contrast of 16 points.", "The absorption of a small sphere of it in water has no strong, clear peak between 0.5 and 5 eV, but rises to 57 μm² per μm³ by 5 eV. The sphere's plasmon needs ε₁ near −3.5 and a small ε₂.", "From 3.89 eV to 5.62 eV, ε₁ is negative for one polarisation and positive for another, and that is the widest of several such stretches. But to count as hyperbolic it has to be larger in size than ε₂ in both, and no such range is 0.05 eV wide. Within that stretch it comes nearest at 5.28 eV, where ε is −2.1 + 7.9i along c and 1.3 + 7.7i perpendicular to the bc plane."]}, "run_times": {"this_property": ["r²SCAN single point with independent-particle optics (10 atoms, 294 k-points, 147-point k-mesh for the optics, 184 bands, k·p interpolation between the k-points): 58 s on 16 vCPUs (AMD EPYC)."]}}